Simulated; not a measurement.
{"material": "amorphous Ta₀.₇Hf₀.₃O₂.₃₅ on GaN", "family": "amorphous insulators on GaN and silicon carbide", "design": {"channel": "GaN", "host": "Ta", "guest": "Hf", "share": 0.3, "nitrogen": 0}, "what": "one cell of amorphous Ta₀.₇Hf₀.₃O₂.₃₅", "formula": "Hf9Ta20O68", "method": "Quenched from the melt with the learned potential PET-MAD, which also gave the vibrations, and relaxed with its cell in r²SCAN (our DFT code). The gap with vibrations is from one snapshot, so its difference from the gap at rest is noisy. A gap is at Γ. It passes over one filled level for every 20 anions, and up to as many empty ones that are spread over fewer than ten atoms. The optical permittivity is from r²SCAN in VASP.", "check_against_measurements": {"summary": "Barriers for holes were compared with 18 photoemission values from three groups, mostly of simple oxides on GaN. A change of insulator within one group's values was 0.63 eV off, against 1.03 eV for predicting no change, but among the metal oxides alone it was hardly better than predicting no change. Barriers for electrons failed the same check (1.6 eV off, no better than no change), and oxynitrides, the interface's own dipole and the other properties are unchecked.", "properties": {"barrier for holes": {"bar": "missed, with an error in a change of 0.63 eV, where 0.5 was allowed and predicting no change gives 1.03", "least_change_taken_as_resolved": "0.65 eV"}}, "failed": {"barrier for electrons": "an error in a change of 1.63 eV, against a bar of 0.50 and 1.60 for predicting no change"}}, "known_limit": "Against 12 measured cases on GaN and SiC, ten of this method's conduction edges were within about 0.8 eV, as often high as low. MgO's was about 3 eV too low, and that of an oxide of Al and Ti 1.5 eV too high. So a change in the barrier for electrons between insulators was no better than predicting none.", "caveats": ["By our own rule, a cell is partly crystallised if its cations' strongest Bragg peak is over half a perfect crystal's. Glassy ones have 0.15 to 0.4 of it, and some lie between.", "The hybrid's gaps of these glasses can miss those of real films by about 2 eV either way. Silica's is 9.9 eV against a measured 8.9 (Afanas'ev and Stesmans, 2000), and MgO's barriers on GaN are 2.3 eV for holes and 0.1 for electrons, against a measured 1.2 and 2.8 (Supardan and colleagues, 2019)."], "quench_ps": 13.8, "partly_crystallised": false, "density_g_cm3": 7.397, "optical_permittivity_zz": 3.932, "gap_ev": {"r2scan": 4.136, "hse06": 5.199, "dielectric_dependent_pbe0": 6.008, "dielectric_dependent_pbe0_with_vibrations": 5.95}, "cations": {"Hf": {"anions_around": 5.667, "median_bond_angstrom": 2.063}, "Ta": {"anions_around": 5.5, "median_bond_angstrom": 1.953}}, "largest_force_left_ev_angstrom": 0.051, "structure_from_learned_potential": {"lattice_angstrom": [[11.178, 0.0, 0.0], [0.0, 11.178, 0.0], [0.0, 0.0, 11.178]], "sites_fractional": [["Ta", 0.8841, 0.6957, 0.7213], ["O", 0.2065, 0.1627, 0.5123], ["Ta", 0.4689, 0.3671, 0.2811], ["O", 0.2922, 0.3973, 0.7714], ["O", 0.134, 0.1278, 0.8829], ["O", 0.8519, 0.8786, 0.4348], ["Ta", 0.7612, 0.3146, 0.3062], ["Hf", 0.6989, 0.448, 0.862], ["Ta", 0.302, 0.0153, 0.8918], ["Ta", 0.7087, 0.7915, 0.4601], ["Ta", 0.769, 0.0118, 0.7218], ["Ta", 0.3659, 0.3707, 0.9114], ["Ta", 0.4468, 0.9012, 0.3946], ["O", 0.2031, 0.6243, 0.8492], ["O", 0.4647, 0.0164, 0.5405], ["O", 0.629, 0.3957, 0.2127], ["O", 0.5944, 0.4193, 0.4185], ["O", 0.2386, 0.3269, 0.0326], ["Hf", 0.5493, 0.1458, 0.9192], ["O", 0.7644, 0.8471, 0.7871], ["O", 0.5227, 0.7571, 0.4704], ["O", 0.1115, 0.3924, 0.5772], ["O", 0.5451, 0.3365, 0.8858], ["O", 0.1274, 0.1249, 0.2139], ["O", 0.6258, 0.0899, 0.7795], ["O", 0.0409, 0.6068, 0.0728], ["Ta", 0.6205, 0.0934, 0.5096], ["O", 0.6672, 0.1584, 0.0505], ["O", 0.7432, 0.936, 0.0054], ["Ta", 0.715, 0.7814, 0.9434], ["O", 0.7567, 0.6276, 0.8423], ["O", 0.068, 0.3723, 0.8481], ["O", 0.9628, 0.5519, 0.7171], ["O", 0.6619, 0.193, 0.3705], ["O", 0.2099, 0.5945, 0.5838], ["Ta", 0.999, 0.919, 0.5233], ["O", 0.0875, 0.5498, 0.3265], ["O", 0.8287, 0.3316, 0.8634], ["O", 0.6786, 0.9369, 0.5871], ["O", 0.9708, 0.7573, 0.8594], ["Ta", 0.692, 0.5833, 0.1733], ["O", 0.3282, 0.0304, 0.3705], ["O", 0.8776, 0.3264, 0.4334], ["O", 0.8544, 0.0903, 0.8707], ["Hf", 0.2539, 0.1895, 0.3341], ["O", 0.8856, 0.008, 0.176], ["O", 0.6739, 0.5061, 0.0274], ["Hf", 0.202, 0.4725, 0.4412], ["O", 0.2853, 0.6866, 0.0745], ["O", 0.1037, 0.9081, 0.3892], ["O", 0.3764, 0.1957, 0.9011], ["O", 0.9665, 0.7651, 0.2532], ["O", 0.5537, 0.7564, 0.9453], ["O", 0.6642, 0.4436, 0.6838], ["O", 0.9205, 0.9923, 0.6603], ["O", 0.4591, 0.9876, 0.9321], ["O", 0.7782, 0.7016, 0.0873], ["Ta", 0.2796, 0.0182, 0.5695], ["O", 0.3242, 0.054, 0.7252], ["O", 0.1181, 0.3139, 0.3669], ["O", 0.9835, 0.0961, 0.4588], ["O", 0.383, 0.4733, 0.1929], ["Ta", 0.9717, 0.2405, 0.8365], ["O", 0.4206, 0.5289, 0.9374], ["Ta", 0.0164, 0.2512, 0.5011], ["Ta", 0.5499, 0.3963, 0.5762], ["O", 0.4286, 0.5051, 0.5863], ["O", 0.3929, 0.8209, 0.2554], ["Hf", 0.3814, 0.6975, 0.8937], ["O", 0.0965, 0.8764, 0.0773], ["O", 0.6083, 0.9543, 0.375], ["Hf", 0.3718, 0.6793, 0.5631], ["O", 0.9833, 0.7672, 0.6036], ["Hf", 0.1373, 0.4994, 0.7312], ["O", 0.9803, 0.2252, 0.6707], ["Hf", 0.1109, 0.7397, 0.9653], ["O", 0.7592, 0.6987, 0.5879], ["O", 0.319, 0.8483, 0.5111], ["Ta", 0.1503, 0.1833, 0.0468], ["O", 0.3445, 0.3552, 0.4053], ["O", 0.7505, 0.1445, 0.5988], ["O", 0.2662, 0.0619, 0.0541], ["O", 0.5343, 0.6431, 0.187], ["O", 0.9757, 0.199, 0.0243], ["O", 0.7176, 0.6867, 0.3291], ["Ta", 0.9749, 0.6075, 0.2225], ["O", 0.4156, 0.7176, 0.7258], ["O", 0.8366, 0.4969, 0.2393], ["O", 0.5244, 0.2311, 0.5741], ["Ta", 0.3702, 0.6567, 0.2141], ["Ta", 0.8215, 0.0945, 0.0493], ["Hf", 0.0362, 0.9357, 0.2268], ["O", 0.2578, 0.8497, 0.8935], ["O", 0.32, 0.6134, 0.3735], ["O", 0.1416, 0.9476, 0.6236], ["O", 0.8293, 0.2312, 0.1907], ["O", 0.4081, 0.2239, 0.2291]]}, "structure_after_r2scan": {"lattice_angstrom": [[11.543, -0.369, -0.335], [-0.369, 11.051, 0.032], [-0.335, 0.032, 11.132]], "sites_fractional": [["Ta", 0.8964, 0.6949, 0.7279], ["O", 0.236, 0.1478, 0.5287], ["Ta", 0.4698, 0.3592, 0.3185], ["O", 0.2736, 0.3843, 0.7643], ["O", 0.1, 0.1489, 0.8766], ["O", 0.8437, 0.872, 0.4353], ["Ta", 0.7504, 0.3221, 0.2971], ["Hf", 0.7113, 0.4566, 0.8659], ["Ta", 0.3415, 0.0032, 0.9081], ["Ta", 0.705, 0.7811, 0.472], ["Ta", 0.784, 0.0122, 0.7082], ["Ta", 0.3657, 0.3631, 0.896], ["Ta", 0.4376, 0.9049, 0.3932], ["O", 0.2105, 0.626, 0.8459], ["O", 0.4629, 0.0041, 0.5576], ["O", 0.6186, 0.4178, 0.2384], ["O", 0.5532, 0.4483, 0.4539], ["O", 0.2523, 0.32, 0.0187], ["Hf", 0.5672, 0.1594, 0.8698], ["O", 0.7823, 0.8517, 0.7871], ["O", 0.5244, 0.7637, 0.4701], ["O", 0.0968, 0.3962, 0.5727], ["O", 0.5462, 0.3489, 0.8243], ["O", 0.1326, 0.1168, 0.2045], ["O", 0.6308, 0.0891, 0.7303], ["O", 0.0279, 0.5997, 0.0636], ["Ta", 0.6093, 0.1012, 0.5229], ["O", 0.6774, 0.1806, 0.0045], ["O", 0.7395, 0.9464, 0.997], ["Ta", 0.7174, 0.7871, 0.9374], ["O", 0.7732, 0.634, 0.8512], ["O", 0.0672, 0.3917, 0.8578], ["O", 0.9666, 0.5526, 0.7147], ["O", 0.6341, 0.2326, 0.3792], ["O", 0.2272, 0.5813, 0.5845], ["Ta", 0.9961, 0.9195, 0.5188], ["O", 0.0844, 0.5417, 0.3181], ["O", 0.8323, 0.3443, 0.8761], ["O", 0.6799, 0.9275, 0.5798], ["O", 0.9979, 0.7603, 0.8541], ["Ta", 0.6763, 0.5901, 0.1742], ["O", 0.3145, 0.0147, 0.3751], ["O", 0.8671, 0.3347, 0.4251], ["O", 0.8477, 0.1004, 0.8611], ["Hf", 0.246, 0.1811, 0.3512], ["O", 0.8951, 0.0093, 0.1595], ["O", 0.6691, 0.4957, 0.029], ["Hf", 0.1963, 0.4673, 0.4375], ["O", 0.2741, 0.6545, 0.086], ["O", 0.0886, 0.9153, 0.384], ["O", 0.3996, 0.1923, 0.9011], ["O", 0.9616, 0.756, 0.247], ["O", 0.5617, 0.7522, 0.9238], ["O", 0.6981, 0.4524, 0.6793], ["O", 0.9286, 0.9919, 0.6583], ["O", 0.4976, 0.9972, 0.9357], ["O", 0.7654, 0.7104, 0.0877], ["Ta", 0.2853, 0.9962, 0.5757], ["O", 0.3245, 0.025, 0.7426], ["O", 0.1086, 0.2973, 0.3778], ["O", 0.9895, 0.0987, 0.468], ["O", 0.3957, 0.4627, 0.2138], ["Ta", 0.9663, 0.2573, 0.8393], ["O", 0.4223, 0.5193, 0.9353], ["Ta", 0.9936, 0.2601, 0.5019], ["Ta", 0.5531, 0.4053, 0.6168], ["O", 0.4533, 0.5235, 0.6482], ["O", 0.3989, 0.8116, 0.2533], ["Hf", 0.3865, 0.691, 0.888], ["O", 0.1081, 0.8645, 0.0808], ["O", 0.5791, 0.9981, 0.3744], ["Hf", 0.3848, 0.6727, 0.5657], ["O", 0.9746, 0.7647, 0.5989], ["Hf", 0.1346, 0.5014, 0.7282], ["O", 0.9605, 0.2433, 0.6723], ["Hf", 0.1269, 0.7268, 0.9746], ["O", 0.7564, 0.6893, 0.5958], ["O", 0.3178, 0.8318, 0.5051], ["Ta", 0.1487, 0.1824, 0.0373], ["O", 0.3285, 0.3549, 0.4165], ["O", 0.7654, 0.1379, 0.5705], ["O", 0.258, 0.0645, 0.0327], ["O", 0.5268, 0.6481, 0.1582], ["O", 0.9724, 0.2089, 0.0317], ["O", 0.7004, 0.6759, 0.3327], ["Ta", 0.9703, 0.598, 0.2139], ["O", 0.4018, 0.7428, 0.7266], ["O", 0.8279, 0.4962, 0.233], ["O", 0.5246, 0.237, 0.5795], ["Ta", 0.3743, 0.6407, 0.2175], ["Ta", 0.8217, 0.1064, 0.0425], ["Hf", 0.0354, 0.9315, 0.2144], ["O", 0.2915, 0.8373, 0.9313], ["O", 0.3238, 0.6038, 0.3784], ["O", 0.1424, 0.9291, 0.6175], ["O", 0.8012, 0.2188, 0.1915], ["O", 0.3978, 0.2126, 0.2647]]}, "run_times": ["r²SCAN and HSE06 on the channel's crystal in our DFT code (4 atoms): 11 s on 16 vCPUs (Intel Xeon).", "melt, quench and vibrations of the glass with PET-MAD, 6 runs (97 atoms): 1,628 to 2,008 s each on 4 vCPUs (AMD EPYC).", "r²SCAN relaxation of the glass in our DFT code, 6 runs (97 atoms): 129 to 604 s each on 16 vCPUs (AMD EPYC, Intel Xeon).", "levels of the glass in our DFT code, once with HSE06 and twice with dielectric-dependent PBE0, 6 runs (97 atoms): 219 to 440 s each on 16 vCPUs (AMD EPYC, Intel Xeon).", "melt and quench of the insulator on the channel with PET-MAD, 10 runs (281 atoms): 1,398 to 4,377 s each on 16 vCPUs (AMD EPYC).", "r²SCAN relaxation of the stack in our DFT code, 10 runs (371 atoms): 423 to 1,033 s each on 16 vCPUs (AMD EPYC, Intel Xeon)."]}